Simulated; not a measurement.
{"formula": "MnZn2Ge", "space_group": "P4/mmm", "property": "magnetocrystalline anisotropy and orbital moments", "method": {"name": "r²SCAN with spin–orbit coupling, in the projected form, by second variation, summed by tetrahedra", "program": "dft", "known_error": "On 20 ferromagnetic metals in our tests, given their measured structures and orders, it had the measured easy direction for 16 and the anisotropy constant within a factor of two for 10, but another order can reverse its sign. r²SCAN has no unique form for spins that can tilt. On 60 random magnets with small cells, in the DFT code but with smearing, older PAW data and coarser k-meshes, the spin–orbit part in its multicollinear form, which we trust less, differed from the projected form's by a median of 21%, and had the other sign for 6. In the projected form, second variation came within 10% of self-consistent runs for 56 of the 58 of those that had both."}, "notes": ["The anisotropy is for 0 K, and includes the dipolar energy. We haven't tested the orbital moments against measurements.", "The remaining notes are on the crystal's structure and ground state.", "r²SCAN can give a metal moments that are too large, or that the real one lacks, and can choose the wrong order."], "values": {"anisotropy_constant_MJ_per_m3": 0.18, "anisotropy_energy_meV_per_magnetic_atom": 0.067, "easy_axis": "c", "direction_is_clear_of_the_k_point_error": true, "orbital_moments_μB": {"spins along c": {"Mn": 0.015}, "spins along a": {"Mn": 0.018}}}, "structure": {"cell": {"a": 3.807, "c": 4.032}, "sites": [["Mn", "1a", 0, 0, 0], ["Zn", "2e", 0, 0.5, 0.5], ["Ge", "1c", 0.5, 0.5, 0]], "relaxed_in": "r²SCAN", "starting_structure": "a calculated one from the Alexandria database"}, "ground_state": {"method": "r²SCAN", "program": "dft", "energy_above_hull_meV_per_atom": 57, "magnetic_order": "antiferromagnetic"}, "notes_on_the_results": {"notes": ["In the calculated order, spins are opposed in all of the Mn–Mn pairs at 3.81 Å and in all at 4.03 Å. The real crystal's pattern can be another.", "Spin–orbit coupling is added to the collinear state by second variation. In r²SCAN the spin moments within atomic spheres are Mn ±3.67 μB.", "The easy axis is c. Spins at right angles to it, along a, cost 0.067 meV per magnetic atom more, so K = 0.183 MJ/m³, to within about 0.015 from the k-points and how they are summed.", "In meV per magnetic atom, the energy along a less that along c is made of +0.052 from spin–orbit coupling in second variation with smearing, +0.007 from removing the smearing and +0.008 from the dipolar fields between the atoms (without a sample's shape). Half the change in each element's spin–orbit energy is Mn −0.019, Zn +0.020, Ge +0.051. That splits what two elements cause together equally between them, and would add up to the first part if second order were exact.", "Orbital moments are means over a site's atoms, projected on orthogonalised (Löwdin) atomic orbitals, in second variation, and positive where parallel to the atom's spin.", "The dipolar part is summed over the spin density of the run without spin–orbit coupling. It leaves out each atom's field on itself, taking an atom to be all the points that lie nearest to it. With touching spheres as the atoms, it would be +0.007 meV per magnetic atom, in place of +0.008.", "In its projected form, r²SCAN sees the spin density only along the direction that is being tested, so a tilt of the spins away from that direction has no exchange field.", "The finest k-mesh has 2,744 points. The directions' energies are summed on it by tetrahedra, which have no smearing but converge more slowly with the k-mesh. The density, the spin and orbital moments and the elements' shares have a Gaussian smearing of 0.1 eV. The PAW data and the cutoff, of 528 eV, are the defaults of the DFT code."]}, "run_times": {"this_property": ["r²SCAN single point (8 atoms, 7×7×7 k-mesh, spin-polarised): 9 s on 4 vCPUs (Intel Xeon).", "NumPy and SciPy, dipolar sum over the spin density: 3 s on 4 vCPUs (Intel Xeon).", "r²SCAN single point with force-theorem magnetic anisotropy, continued from the converged state (8 atoms, 7×7×7 k-mesh, 14×14×14 k-mesh for the non-self-consistent bands, spin-polarised): 96 s on 4 vCPUs (Intel Xeon).", "Together these used 7.2 vCPU-minutes."]}}